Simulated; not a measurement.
{"formula": "Mg2Pd6BAs", "space_group": "P-1", "property": "plasma frequency and Fermi velocity", "method": {"name": "r²SCAN", "program": "The DFT code and BoltzTraP2 26.3.1", "known_error": "In our tests on 28 metals, its plasma frequencies missed the measured ones by 13% in the median and were mostly too high, most of all in the magnets Fe and FeSn, at 1.7 and 2.6 times the measured."}, "notes": ["BoltzTraP2 interpolated the bands from 1874 irreducible k-points. The sums over the Fermi surface are at 300 K, without spin–orbit coupling. The plasma frequency is Drude's, unscreened. All electrons are taken to have one mean free path λ, which isn't calculated. Correlations that make electrons heavier are left out."], "values": {"plasma_frequency_eV": 3.82, "rms_fermi_velocity_1e5_m_per_s": 5.0, "resistivity_times_mean_free_path_1e-16_ohm_m2": 18.4, "lowest_plasma_frequency_eV": 3.13, "highest_plasma_frequency_eV": 4.47, "resistivity_times_mean_free_path_along_best_axis_1e-16_ohm_m2": 13.8, "resistivity_times_mean_free_path_along_worst_axis_1e-16_ohm_m2": 25.6}, "structure": {"cell": {"a": 5.448, "b": 5.68, "c": 5.883, "alpha": 73.18, "beta": 73.31, "gamma": 65.95}, "sites": [["Mg", "2i", 0.2013, 0.312, 0.2822], ["Pd", "2i", 0.1346, 0.8527, 0.321], ["Pd", "2i", 0.2762, 0.6657, 0.8755], ["Pd", "2i", 0.3092, 0.1672, 0.828], ["B", "1a", 0, 0, 0], ["As", "1h", 0.5, 0.5, 0.5]], "relaxed_in": "r²SCAN", "starting_structure": "a calculated one from the Alexandria database"}, "ground_state": {"method": "r²SCAN", "program": "dft", "energy_above_hull_meV_per_atom": 96, "magnetic_order": "none"}, "notes_on_the_results": {"notes": ["The plasma frequency is 4.47 eV at 16° from [01−1], 3.73 at 15° from the normal to the bc plane and 3.13 at 17° from [111], with a root mean square of 3.82. On their own k-mesh, these sums have 0.35 states per eV and atom at the Fermi level.", "The resistivity times λ is 13.8 × 10⁻¹⁶ Ω m² at 18° from [01−1], 19.3 at 20° from the normal to the bc plane and 25.6 at 17° from [111], with a harmonic mean of 18.4."]}, "run_times": {"this_property": ["r²SCAN single point with band energies, 6 runs (10 atoms, 324 k-points): from 18 s (bands at 253 k-points) to 37 s (bands at 937 k-points) on 16 vCPUs (Intel Xeon), summing to 2.6 min.", "BoltzTraP2, band interpolation and Boltzmann transport, 3 runs (10 atoms, 4 bands): from 5 s (253 irreducible k-points) to 14 s (1,874 irreducible k-points) on 4 vCPUs (Intel Xeon), summing to 25 s.", "Together these used 43 vCPU-minutes."]}}